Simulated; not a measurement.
{"film": "amorphous In–Ga–Zn oxide (In:Ga:Zn = 1:3:6)", "defect": "one added H", "method": "Plane-wave PAW DFT in VASP 6.6.1, with the potentials In_d, Ga_d_GW, Zn, O and H, at 450 eV, in a periodic amorphous cell of about 72 metal atoms, made self-consistent at the one k-point (¼, ¼, ¼). Each run begins with a rough one in PBEsol, which in a charged cell gives a BRMIX warning, as it starts from neutral atoms. Every run is a single point at a structure that r²SCAN relaxed in our DFT code, in a cell that a learned potential had quenched. A defect's structure is a minimum from a search about one site. It needn't be the lowest there, nor its charge the stable one. The cell has one defect for about 100 O, and a uniform background cancels any charge. Its O are matched to the perfect film's by the least movement, which also names any vacant site, and a distance from the defect is from the nearest of that site and its H. r²SCAN and LAK are meta-GGAs, and HSE06 is a screened hybrid. A quadrupole coupling, as NMR sees it, is C_Q = eQV_zz/h, where V_zz is the largest principal value in size of the electric field gradient at the nucleus, with the atoms at rest and no spin. η is that tensor's asymmetry, from 0 to 1, and near 1 the sign of C_Q means little. Q is 2.85783 for ²H, −25.58 for ¹⁷O, 772 for ¹¹⁵In, 107 for ⁷¹Ga and 122 for ⁶⁷Zn, in mb (Pyykkö, Mol. Phys. 116, 1328, 2018), the last good to 8%. The cores are frozen, so their polarisation is left out. The atoms described are any H, any hydroxyl's O, the nearest metal to any H on metal and, where electrons are trapped, the nearby metal or pair of metals whose spheres gain most s electrons in r²SCAN. Beside an H, those must also match the metals that hold the electrons in our DFT code. If that leaves no O or no metal, the most changed one is added, which is that within 4 Å whose 1s level the defect moves most, up or down. In, Ga and Zn count as bonded to O within 2.65, 2.35 and 2.5 Å, and to H within 2.45, 2.2 and 2.25, and H to O within 1.3.", "film's_making": "The film is modelled by 8 cubic, periodic and stoichiometric cells of 154 atoms, with no surface and no hydrogen of their own. A learned potential cooled each from a melt, at 10 K/ps from 1,900 to 700 K, at no pressure. r²SCAN relaxed the cells to zero pressure, though a cube keeps a shear stress of about 1 GPa, and aged them: it put a vacancy (neutral, and +2) or a proton at each O, or a hydride beside each metal atom, relaxed, undid that and relaxed again, and kept any form that was over 0.04 eV lower with no O–O or metal–metal bond. A wider search can still find lower ones. A sputtered or ALD film isn't made so, and its structure may differ.", "known_errors": "Against PySCF's r²SCAN with all electrons in 11 small molecules, the gradients at In, Ga and Zn were on average 10 to 12% too small with the usual potentials, and 2 to 4% with semicore ones, which free the next s and p shells. With either they were about 4% too small at O, and 3% too large at H. In four cells of amorphous InGaZnO₄, semicore potentials raised In's by 10%, Ga's by 9% and Zn's by 4%. No value here is corrected for that. In five defects' cells with the usual potentials, a cutoff of 600 eV or four k-points moved an element's in r²SCAN by under 1% on average. No larger cell was tried, and no second code has repeated a film.", "lab_check": "Against seven measured couplings of Zn, Ga and O in crystalline oxides and hydroxides, r²SCAN's median miss was 20%, which misses our bar of 15%, LAK's 20% and HSE06's 18%. r²SCAN's were 20 to 26% too small at three Ga, 43% at the one Zn, and up to 17% too large at three O. With semicore potentials, which we tried afterwards, its median miss was 18%. We found none at In or H, or in a film.", "series": "Quadrupole couplings: added H atoms in amorphous In–Ga–Zn oxide (In:Ga:Zn = 1:3:6)", "cell": {"name": "cell 2, site 80", "atoms_with_no_defect": "In7 Ga21 Zn42 O84", "side_Å": 12.38, "film's_density_g/cm³": 5.44}, "charge": "−1", "hydrogen_is": "a hydroxyl", "atoms_within_4_Å_of_the_defect_or_described_below,_by_their_numbers_in_this_cell,_xyz_in_Å": "H 154: 0.00 0.00 0.00; O 77: 0.13 0.90 -0.34; O 137: -0.35 -1.61 0.84; Zn 56: 1.78 1.42 0.59; Zn 44: 0.14 0.72 -2.29; Zn 37: 1.57 -1.73 1.08; O 115: -1.46 -0.88 -2.02; O 80: 1.81 -0.02 1.94; Zn 33: -0.91 -2.33 -0.92; In 2: -1.46 -0.33 2.26; Zn 68: -2.57 0.30 -0.92; O 95: -3.05 -0.50 0.78; O 133: 1.54 -0.48 -2.93; O 102: 2.77 -1.97 -0.45; O 70: -1.09 1.83 2.92; O 87: 3.34 1.27 -0.60; O 142: -2.93 2.13 -0.70; Zn 35: 3.25 -0.29 -1.75; O 148: -1.22 1.73 -3.20; Ga 12: -0.82 -3.48 1.65; O 121: 0.39 -3.45 -1.88", "about_this_form": ["In r²SCAN this form's highest filled level lies over the conduction edge or within 0.3 eV of it, so in a larger cell the band may take its electrons.", "Its H is bonded as at charge +1, and metals nearby trap the two further electrons. Except in Ga-rich films with no In, such forms nearly always lie over their site's form at +1 in HSE06, even with the Fermi level at the conduction edge."], "nuclei": [{"nucleus": "²H of atom 154", "is": "a hydroxyl's H", "neighbours_(and_how_many_O_each_metal_has)": "nearest O at 0.974 and 1.85 Å; its O has Zn at 1.96 Å (4 O), Zn at 1.96 Å (5 O)", "C_Q_MHz": {"r²SCAN": 0.262, "LAK": 0.261, "HSE06": 0.263}, "η": {"r²SCAN": 0.04, "LAK": 0.05, "HSE06": 0.04}}, {"nucleus": "¹⁷O of atom 77", "is": "a hydroxyl's O", "neighbours_(and_how_many_O_each_metal_has)": "Zn at 1.96 Å (4 O), Zn at 1.96 Å (5 O); H at 0.974 Å", "from_the_defect_Å": 0.97, "in_the_perfect_film": "Zn at 1.92 Å (4 O), Zn at 1.94 Å (5 O), In at 2.08 Å (5 O)", "moved_from_there_Å": 0.21, "in_the_perfect_film_in_r²SCAN": {"C_Q_MHz": 5.31, "η": 0.44}, "C_Q_MHz": {"r²SCAN": -5.61, "LAK": -5.91, "HSE06": -5.67}, "η": {"r²SCAN": 0.74, "LAK": 0.64, "HSE06": 0.76}}, {"nucleus": "¹¹⁵In of atom 2", "is": "a metal with a share of the trapped electrons", "neighbours": "O at 2.18, 2.22, 2.28 and 2.28 Å; nearest metal Zn at 2.94 Å", "from_the_defect_Å": 2.71, "in_the_perfect_film": "O at 2.08, 2.10, 2.11, 2.14 and 2.63 Å; nearest metal Zn at 3.01 Å", "moved_from_there_Å": 1.11, "s_electrons_gained_in_r²SCAN": 0.16, "in_the_perfect_film_in_r²SCAN": {"C_Q_MHz": 243, "η": 0.66}, "C_Q_MHz": {"r²SCAN": -223, "LAK": -220, "HSE06": -241}, "η": {"r²SCAN": 0.18, "LAK": 0.14, "HSE06": 0.16}}], "other_atoms_within_4_Å": {"columns": "the atom (and its neighbours), its distance from the defect in Å, C_Q in MHz in the perfect film in r²SCAN, the same here in r²SCAN, LAK and HSE06, and η here in r²SCAN", "rows": ["O 137 (InGaZn2) 1.85 -2.54 -2.61 -2.52 -2.60 0.51", "Zn 56 (4 O) 2.35 16.8 10.3 10.6 10.4 0.78", "Zn 44 (5 O) 2.40 21.4 21.2 21.6 21.8 0.59", "Zn 37 (4 O) 2.57 24.0 25.2 25.7 25.5 0.01", "O 115 (GaZn3) 2.64 2.44 2.09 1.96 2.23 0.60", "O 80 (GaZn2, was InGaZn2) 2.65 2.85 3.09 2.88 3.27 0.12", "Zn 33 (4 O) 2.66 18.0 19.1 19.4 19.2 0.59", "Zn 68 (4 O) 2.74 -27.6 33.9 34.5 34.6 0.62", "O 95 (In2Zn2) 3.18 -1.92 1.19 1.16 1.15 0.44", "O 133 (GaZn3) 3.34 -1.72 -1.61 -1.65 -1.61 0.21", "O 102 (InGaZn2) 3.43 -2.07 -2.04 -1.93 -2.14 0.67", "O 70 (InZn3) 3.62 3.30 2.70 2.48 2.68 0.29", "O 87 (Zn4) 3.62 1.37 -1.28 1.23 -1.32 0.95", "O 142 (GaZn2) 3.69 3.09 3.38 3.06 3.57 0.81", "Zn 35 (5 O) 3.70 -8.7 9.4 9.7 9.9 0.86", "O 148 (GaZn2) 3.83 4.76 4.74 4.52 4.87 0.64", "Ga 12 (5 O) 3.94 17.5 -13.0 -13.2 -13.6 0.92", "O 121 (GaZn3) 3.94 2.91 2.99 2.83 3.08 0.87"]}, "run_times": ["r²SCAN ground state, with core levels and field gradients, in VASP, 2 runs (154 to 155 atoms): 331 to 357 s each on 16 vCPUs (Intel Xeon).", "LAK ground state, with core levels and field gradients, in VASP (155 atoms): 538 s on 16 vCPUs (Intel Xeon).", "HSE06 ground state, with core levels and field gradients, in VASP (155 atoms): 2,449 s on 16 vCPUs (AMD EPYC)."]}